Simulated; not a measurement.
{"material": "amorphous SiO₂/largely crystalline HfO₂ with an oxide layer of 75% Tb and 25% P", "family": "dipole layers between amorphous silica and largely crystalline hafnia", "design": {"dopant": "Tb", "codopant": "P", "share": 25}, "added_cations_1e14_per_cm2": {"P": 1.81, "Tb": 5.44}, "method": "Learned potentials made this structure. NEP89 quenched the two films, and PET-MAD relaxed them, and then, with every mass set to 25 u, melted the middle of the stack at 5000 K, held it at 3200 K for 4.5 ps, cooled it to 1400 K in 9 ps and then to 100 K, and relaxed it. r²SCAN in our DFT code at 500 eV (PAW, Γ point, dipole correction) then relaxed it for up to 12 steps, towards 0.12 eV/Å. Atoms tagged 0 stayed where the potentials put them, and those tagged 2 moved as one body. The undoped stacks' and crystalline oxides' values were calculated beforehand in our DFT code, with the same PAW files. A threshold shift is the vacuum step of a blank, which is the same stack with a layer of HfO₂, less this stack's. The learned potential is poor for open 4f shells, so it melted Y in place of Tb, and only the DFT relaxation tells the two apart. There Tb is trivalent, with its 4f electrons held in the core, so their levels are left out of the gap. In trials with P alone, no chain of bonds joined the silica to the hafnia in 3 of 16 cells. The shift of such a cell is that of two separate faces with the oxide between them, and not of a bonded gate stack.", "check_against_measurements": "This method missed its check: for six elements, differences between mean shifts were 0.32 V off, where 0.25 was allowed and predicting no change gives 0.44. That supports a large change's direction, and not its size. The other quantities are unchecked. No measured shift was compared for P. No measured shift was compared for Tb.", "limits": "There is no silicon channel, gate metal or fixed charge, and the layer was put at the interface by hand. The potentials have no explicit long-range electrostatics. PET-MAD's energies favour large dipoles more than r²SCAN's do, so it probably exaggerates differences between layers. The slab's free faces can set its gap. The melt's height is fixed by an assumed volume for each oxide, which the added thickness mostly repeats.", "note": "This is one small glass. Its step scatters from glass to glass by 0.6 to 1.2 V, depending on the layer, so only the mean of many is a prediction. A state's shares are as our DFT code divides it among the atoms, and another division would give other shares.", "caution": "Some of these results are doubtful; see the notes after them.", "zero_of_the_shifts": "The blank only adds HfO₂ to HfO₂, which should shift nothing, yet its vacuum step lies 0.26 ± 0.05 V from that of the stack with no layer, for an unknown cause. So the zero of these shifts is unsure by about that much, and those from the blank were mostly more negative than the measured ones.", "threshold_shift_of_all_cells_V": {"mean": -0.314, "standard_error": 0.079, "cells": 126, "mean_from_the_stack_with_no_layer": -0.048}, "r2SCAN": {"vacuum_step_hafnia_less_silica_eV": -1.688, "slab_gap_eV": 3.877, "highest_filled_state_shares": {"Si": 0.03, "O": 0.95, "Hf": 0.0, "Tb": 0.02, "P": 0.0}, "lowest_empty_state_shares": {"Si": 0.0, "O": 0.4, "Hf": 0.6, "Tb": 0.0, "P": 0.0}, "threshold_shift_V": -0.244, "largest_force_left_eV_per_angstrom": 0.191, "dopants": {"P": {"effective_coordination_number": 3.96, "oxygen_bond_angstrom": 1.532, "share_of_its_oxygens_on_Si": 0.12, "share_of_its_oxygens_on_Hf": 0.5}, "Tb": {"effective_coordination_number": 5.48, "oxygen_bond_angstrom": 2.287, "share_of_its_oxygens_on_Si": 0.45, "share_of_its_oxygens_on_Hf": 0.55}}, "Si_O_Si_bridges": 42, "oxygens_on_one_Si": 12, "O_O_bonds": 0}, "structure_from_the_learned_potentials": {"cell_angstrom": [10.5, 10.5, 29.0], "elements": "Si O O O O Si Si O O O Si O Si O O Si Si O Si Si O O O O O O O Si O O Si O O O O O O O Si O Si Si O O Si O Si O O O O Si O O O O Si O O O Si O O Si O O Si O O Si Si Si O Hf Hf O O O O O O O O Hf O Hf O O O O O Hf O Hf O Hf O O O O O Hf Hf O O Hf Hf O O O O O Hf Hf O O O O Hf Hf O O O O Hf Hf O O O O Hf Hf O O Hf Hf O Hf Hf O O O Hf O O Tb O Tb O P O O O Tb O O O Tb Tb P O O Tb O O O", "tags": "0000010110110111001010101011001011000011011001010110110111100001101001002212221211111122212121211221211122121112221111221221121112222221122122111111111111111111111111", "positions_angstrom": [[2.89, 8.423, 5.713], [7.888, 6.806, 6.061], [8.286, 2.009, 7.039], [9.665, 8.575, 5.565], [4.387, 8.602, 5.137], [0.968, 3.436, 11.873], [6.776, 9.222, 8.594], [4.318, 4.022, 9.741], [10.19, 4.486, 11.955], [8.072, 8.752, 7.73], [9.999, 9.637, 12.374], [7.976, 5.464, 10.726], [1.938, 3.24, 6.78], [6.78, 10.218, 9.862], [7.661, 3.371, 12.226], [8.485, 6.594, 9.61], [1.843, 8.073, 8.254], [3.144, 2.26, 6.3], [8.191, 5.514, 14.996], [1.388, 6.0, 6.254], [5.87, 2.225, 10.538], [4.971, 0.527, 5.548], [0.532, 10.203, 11.263], [1.742, 9.541, 5.355], [2.212, 4.371, 11.442], [8.966, 5.626, 8.249], [7.144, 7.66, 9.501], [6.382, 2.379, 12.053], [0.643, 9.047, 7.713], [0.4, 2.81, 6.476], [1.167, 2.107, 9.205], [2.182, 4.626, 6.017], [4.3, 10.492, 13.926], [1.367, 2.525, 13.103], [7.006, 9.18, 5.302], [5.868, 2.868, 5.992], [1.496, 6.551, 7.786], [10.315, 5.756, 5.957], [1.972, 10.059, 10.536], [3.169, 9.927, 11.644], [8.16, 8.385, 6.136], [7.027, 9.965, 11.468], [7.026, 0.86, 12.325], [10.125, 0.452, 6.085], [8.85, 5.644, 6.626], [2.205, 0.869, 9.579], [0.329, 9.528, 6.175], [1.99, 8.603, 9.787], [4.987, 1.571, 8.051], [0.532, 2.602, 10.567], [9.88, 7.129, 10.232], [9.874, 1.693, 7.057], [8.499, 9.381, 11.787], [5.736, 9.147, 12.086], [2.157, 7.042, 5.277], [8.472, 4.04, 15.654], [4.241, 9.364, 12.735], [4.633, 5.133, 12.293], [9.298, 6.541, 15.737], [5.635, 9.435, 7.467], [4.702, 1.822, 6.459], [6.578, 3.609, 8.353], [3.113, 8.473, 7.33], [8.545, 4.722, 12.028], [0.133, 8.29, 12.992], [1.97, 3.516, 8.365], [3.713, 5.021, 10.966], [10.328, 1.296, 8.542], [8.047, 4.34, 6.162], [5.355, 2.884, 9.156], [7.188, 3.207, 6.884], [5.518, 9.542, 5.854], [3.471, 2.143, 22.035], [10.47, 0.672, 23.428], [0.506, 7.388, 14.868], [6.966, 2.142, 22.04], [5.215, 4.63, 23.805], [5.221, 7.071, 23.856], [5.167, 8.821, 20.108], [5.222, 9.879, 23.801], [2.228, 0.352, 15.648], [4.95, 0.178, 16.438], [8.635, 8.575, 20.242], [3.43, 10.321, 19.637], [1.391, 0.446, 19.316], [1.884, 7.526, 18.384], [10.467, 4.67, 21.848], [10.465, 7.394, 22.043], [10.475, 9.921, 21.844], [8.832, 0.448, 19.165], [1.723, 9.876, 23.799], [5.232, 7.73, 18.256], [3.468, 4.671, 21.849], [3.354, 4.7, 19.718], [10.468, 2.145, 22.042], [7.104, 4.611, 19.687], [8.976, 5.546, 19.014], [3.468, 7.391, 22.045], [8.716, 4.63, 23.803], [7.99, 10.136, 14.886], [6.973, 7.389, 22.036], [10.447, 4.283, 19.611], [3.598, 9.296, 15.825], [10.498, 8.326, 18.292], [1.722, 1.818, 23.851], [3.471, 0.672, 23.426], [5.329, 1.828, 17.733], [8.714, 7.074, 23.863], [10.206, 9.254, 15.594], [9.746, 1.186, 15.976], [3.392, 9.069, 18.047], [3.474, 9.916, 21.844], [6.969, 5.924, 23.432], [8.717, 3.26, 22.33], [5.568, 0.788, 19.434], [6.527, 6.266, 18.67], [3.916, 3.891, 17.88], [6.929, 3.3, 18.195], [6.967, 0.674, 23.43], [8.718, 8.51, 22.328], [3.617, 5.184, 15.714], [1.716, 4.626, 23.804], [8.722, 9.883, 23.796], [3.415, 1.361, 18.302], [8.537, 2.702, 17.051], [1.718, 8.507, 22.327], [3.706, 6.558, 19.03], [1.824, 8.614, 20.175], [7.049, 1.489, 16.593], [5.216, 1.823, 23.858], [5.217, 3.262, 22.33], [5.221, 8.508, 22.329], [1.712, 7.068, 23.857], [6.969, 9.92, 21.847], [10.464, 5.922, 23.433], [7.127, 10.0, 19.706], [1.798, 3.473, 20.214], [1.719, 3.26, 22.328], [3.465, 5.922, 23.435], [10.309, 3.003, 18.046], [8.716, 1.822, 23.857], [6.97, 4.667, 21.848], [10.346, 9.752, 19.744], [8.695, 3.412, 20.295], [1.394, 6.201, 13.685], [1.37, 1.469, 17.366], [4.838, 7.761, 16.292], [1.111, 6.599, 11.507], [1.944, 7.788, 16.269], [3.56, 3.85, 16.378], [3.788, 8.146, 13.701], [5.316, 2.436, 13.253], [4.605, 2.822, 15.83], [4.792, 6.204, 14.213], [6.693, 5.984, 15.209], [6.962, 8.862, 18.073], [1.36, 5.653, 18.909], [2.999, 1.86, 14.241], [8.551, 7.324, 17.917], [9.46, 10.452, 15.058], [8.487, 5.588, 13.396], [9.983, 0.268, 13.595], [6.232, 0.879, 14.719], [5.176, 3.88, 20.193], [2.21, 3.161, 16.108], [3.11, 6.437, 10.524]]}, "structure_after_r2SCAN": {"cell_angstrom": [10.5, 10.5, 29.0], "elements": "Si O O O O Si Si O O O Si O Si O O Si Si O Si Si O O O O O O O Si O O Si O O O O O O O Si O Si Si O O Si O Si O O O O Si O O O O Si O O O Si O O Si O O Si O O Si Si Si O Hf Hf O O O O O O O O Hf O Hf O O O O O Hf O Hf O Hf O O O O O Hf Hf O O Hf Hf O O O O O Hf Hf O O O O Hf Hf O O O O Hf Hf O O O O Hf Hf O O Hf Hf O Hf Hf O O O Hf O O Tb O Tb O P O O O Tb O O O Tb Tb P O O Tb O O O", "tags": "0000010110110111001010101011001011000011011001010110110111100001101001002212221211111122212121211221211122121112221111221221121112222221122122111111111111111111111111", "positions_angstrom": [[2.89, 8.423, 5.713], [7.888, 6.806, 6.061], [8.286, 2.009, 7.039], [9.665, 8.575, 5.565], [4.387, 8.602, 5.137], [0.967, 3.548, 11.786], [6.776, 9.222, 8.594], [4.323, 3.981, 9.686], [10.167, 4.578, 11.856], [8.072, 8.752, 7.73], [10.061, 9.684, 12.2], [7.928, 5.513, 10.644], [1.938, 3.24, 6.78], [6.829, 10.279, 9.79], [7.778, 3.291, 11.998], [8.461, 6.638, 9.555], [1.843, 8.073, 8.254], [3.144, 2.26, 6.3], [8.251, 5.447, 14.895], [1.388, 6.0, 6.254], [5.867, 2.157, 10.478], [4.971, 0.527, 5.548], [0.617, 10.341, 11.171], [1.742, 9.541, 5.355], [2.22, 4.454, 11.292], [8.966, 5.626, 8.249], [7.098, 7.702, 9.487], [6.5, 2.315, 11.933], [0.643, 9.047, 7.713], [0.4, 2.81, 6.476], [1.155, 2.152, 9.16], [2.182, 4.626, 6.017], [4.238, 10.435, 13.645], [1.405, 2.628, 12.983], [7.006, 9.18, 5.302], [5.868, 2.868, 5.992], [1.496, 6.551, 7.786], [10.315, 5.756, 5.957], [2.015, 10.14, 10.387], [3.35, 10.079, 11.302], [8.16, 8.385, 6.136], [7.121, 9.94, 11.36], [7.155, 0.816, 12.226], [10.125, 0.452, 6.085], [8.85, 5.644, 6.626], [2.223, 0.922, 9.41], [0.329, 9.528, 6.175], [1.957, 8.616, 9.779], [4.987, 1.571, 8.051], [0.527, 2.668, 10.51], [9.857, 7.189, 10.13], [9.874, 1.693, 7.057], [8.589, 9.331, 11.608], [5.838, 9.116, 11.99], [2.157, 7.042, 5.277], [8.376, 3.944, 15.457], [4.256, 9.345, 12.422], [4.674, 5.179, 12.168], [9.503, 6.398, 15.446], [5.635, 9.435, 7.467], [4.702, 1.822, 6.459], [6.578, 3.609, 8.353], [3.113, 8.473, 7.33], [8.525, 4.722, 11.894], [0.252, 8.345, 12.766], [1.97, 3.516, 8.365], [3.751, 5.055, 10.839], [10.328, 1.296, 8.542], [8.047, 4.34, 6.162], [5.36, 2.857, 9.124], [7.188, 3.207, 6.884], [5.518, 9.542, 5.854], [3.25, 2.582, 21.498], [10.249, 1.112, 22.891], [0.556, 7.347, 14.552], [6.745, 2.582, 21.502], [4.994, 5.069, 23.267], [5.0, 7.511, 23.318], [4.988, 9.219, 19.6], [5.001, 10.319, 23.264], [2.019, 0.621, 15.174], [4.524, 0.745, 15.979], [8.402, 9.109, 19.745], [3.216, 10.77, 19.145], [1.159, 0.816, 18.708], [1.667, 7.908, 17.966], [10.246, 5.11, 21.31], [10.244, 7.833, 21.505], [10.254, 10.361, 21.306], [8.606, 0.957, 18.569], [1.502, 10.316, 23.262], [5.043, 8.122, 17.797], [3.246, 5.111, 21.312], [3.132, 5.105, 19.209], [10.247, 2.585, 21.504], [6.886, 5.014, 19.163], [8.739, 5.96, 18.499], [3.247, 7.831, 21.508], [8.495, 5.07, 23.266], [7.955, 9.964, 14.785], [6.752, 7.829, 21.499], [10.234, 4.708, 19.081], [3.332, 9.6, 15.465], [10.251, 8.618, 17.871], [1.501, 2.258, 23.314], [3.25, 1.112, 22.889], [5.072, 2.298, 17.296], [8.493, 7.514, 23.325], [10.181, 9.191, 15.327], [9.609, 1.142, 15.793], [3.218, 9.474, 17.583], [3.253, 10.356, 21.307], [6.748, 6.363, 22.894], [8.496, 3.7, 21.793], [5.286, 1.17, 18.972], [6.292, 6.648, 18.173], [3.76, 4.367, 17.397], [6.71, 3.618, 17.751], [6.746, 1.114, 22.893], [8.497, 8.949, 21.79], [3.599, 5.715, 15.271], [1.495, 5.066, 23.266], [8.501, 10.322, 23.258], [3.178, 1.885, 17.921], [8.354, 2.654, 17.011], [1.497, 8.947, 21.79], [3.499, 6.978, 18.575], [1.596, 9.064, 19.679], [6.824, 1.537, 16.423], [4.995, 2.263, 23.32], [4.996, 3.702, 21.792], [5.0, 8.948, 21.791], [1.491, 7.508, 23.32], [6.748, 10.359, 21.309], [10.242, 6.362, 22.896], [6.892, 10.418, 19.153], [1.578, 3.888, 19.706], [1.498, 3.7, 21.79], [3.244, 6.361, 22.898], [10.195, 3.372, 17.596], [8.495, 2.262, 23.32], [6.748, 5.107, 21.311], [10.128, 10.138, 19.185], [8.484, 3.786, 19.732], [1.355, 6.118, 13.405], [1.228, 1.936, 16.809], [4.859, 8.277, 15.768], [1.191, 6.658, 11.278], [1.94, 7.998, 15.9], [3.506, 4.355, 15.876], [3.686, 8.046, 13.143], [5.451, 2.374, 13.141], [4.625, 3.403, 15.386], [5.106, 6.492, 13.919], [6.959, 6.29, 15.372], [6.766, 9.242, 17.573], [1.178, 6.036, 18.409], [3.204, 2.072, 13.945], [8.271, 7.595, 17.148], [9.409, 10.403, 14.879], [8.206, 5.534, 13.263], [9.883, 0.284, 13.423], [6.214, 0.707, 14.543], [4.957, 4.255, 19.679], [2.211, 3.596, 15.562], [3.205, 6.45, 10.287]]}, "notes_on_the_results": {"known_limit": "Where our DFT code holds a lanthanide's 4f shell in the core, it uses pslibrary's PAW files with an added f projector. That projector was set by agreement with VASP, so a repeat in VASP isn't wholly independent. "}, "run_times": ["melt and quench of 2 cells with the learned potential PET-MAD, 64 runs (166 atoms): 2,420 to 5,360 s each on 4 vCPUs (AMD EPYC, Intel Xeon).", "r²SCAN relaxation in our DFT code, 128 runs (166 atoms): 146 to 1,028 s each on 16 vCPUs (AMD EPYC, Intel Xeon).", "HSE06 single point in our DFT code, 4 runs (166 atoms): 544 to 955 s each on 16 vCPUs (AMD EPYC, Intel Xeon)."]}